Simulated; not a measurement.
{"title": "Dissociative adsorption, on bare β-Si₃N₄(0001): WF₆ dissociates at its bond to F", "sort": "dissociative adsorption", "process": "Steps of this sort occur in chemical vapour and atomic layer deposition. These molecules and this surface are one of many combinations that were calculated for comparison, and need not be a working process.", "equation": "WF₆ → WF₅* + F*", "notation": "A star marks what is bound to the surface.", "surface": "bare β-Si₃N₄(0001)", "molecules": ["WF₆, tungsten hexafluoride"], "series": [{"series": "on several surfaces: WF₆ dissociates at its bond to F", "what_changes": "the surface", "here": "bare β-Si₃N₄(0001)"}, {"series": "on bare β-Si₃N₄(0001): WF₆ loses one F after another, the first as it arrives from the gas", "what_changes": "the number of ligands already lost", "here": 0}], "method": {"slab": "The slab was cut from the bulk crystal, with five atomic planes. Its lowest layers are held at the bulk's places, and their cut bonds are capped with H. Its top was annealed with the learned potential PET-MAD-S 1.6, and r²SCAN+rVV10 then chose among several forms. The cell has r²SCAN+rVV10's own lattice constants. This is the cleaved face, whose threefold Si and twofold N atoms have states in the gap. The crystal's own narrow channels run straight through the slab, to its held back. For this record DFT relaxed all but the 60 held atoms of the slab's 123 (Si₄₅N₆₀H₁₈), in a periodic cell of 13.16 by 13.16 Å at 120° (1.50 nm²) that is 25 Å high. Any DFT that went into making the slab beforehand, as for its lattice constants, was done in our DFT code, another plane-wave PAW code.", "dft": "Plane-wave PAW DFT in VASP 6.6.1, with a cutoff of 500 eV, the Γ point alone, Gaussian smearing of 0.01 eV and a dipole correction. Each gas is one molecule in a box, at the same cutoff. The PAW datasets are VASP's F_GW_new, H_GW, N_GW_new, Si and W_sv_GW, whose projectors are applied in real space on slabs. Structures were converged on r²SCAN+rVV10's own forces, to 0.03 eV/Å unless a doubt says otherwise, by our optimiser, in which a learned potential only chooses the next point. Each energy is then a single point from a fresh start, with its total moment held at a whole number. Where a closed shell on a slab had orbitals that polarise easily, or a narrow gap, a start with opposed moments was tried too, and a triplet if that won, if the gap was narrow or, in r²SCAN+rVV10, if one atom had filled and empty levels close together. A molecule with a small gap was tried at other total moments. Other methods began from r²SCAN+rVV10's moments, and on a slab kept an open shell's total. The lowest state is given, and that search can miss a lower one. The values in HSE06-D3(BJ), rev-vdW-DF2 and RPBE are such single points on r²SCAN+rVV10's structures, and not those methods' own minima or saddles. RPBE has no dispersion term, so can put a state that dispersion binds, as it does a large adsorbed molecule, far too high. Short launches in RPBE start each run, seed its spins, and print the charges of r²SCAN+rVV10's orbitals, which they then hold still. Their energies and forces, of which VASP can warn, aren't used.", "search": "Paths were searched with the potential PET-MAD (PET-MAD-S 1.6, learned from r²SCAN without spin), with D3(BJ) added. From 12 choices of reacting atoms it relaxed 209 poses with the bonds half made, tried to climb from 33 of them to saddles, and drove the bonds from 20 other starts, and found 15 paths, repeats included. The choices were of these sorts: with the molecule's W brought to an N atom bonded to two Si, and its F to a Si atom bonded to three N, across the bond between those; with the molecule's W brought to an N atom bonded to two Si, and its F to a Si atom bonded to three N; with the molecule's W brought to an N atom bonded to three Si, and its F to a Si atom bonded to three N, across the bond between those; with the molecule's W brought to an N atom bonded to three Si, and its F to a Si atom bonded to three N. A second learned potential made 150 further searches for saddles and relaxed 200 poses of the adsorbed gas. 2 of the lowest paths were then tried in DFT. A path, or another reaction altogether, may exist.", "zero_point_terms": "They are harmonic, from the vibrations of 14 atoms at and around the reacting bonds, with all the others held. Each is for r²SCAN+rVV10's own states, and needn't suit a method whose value is between others. DFT's are from central differences of 0.03 Å, which soften the turning of an X–H, so that a free H₂'s or HF's reads up to about 200i cm⁻¹. "}, "known_errors": ["This sort of step missed our check against measurements. Against 2 measured activation energies of water's and methanol's sticking on Si(001), with zero-point terms added, r²SCAN+rVV10 was off by 0.45 eV on average (123% of their mean size), and too low in each. On the same structures the error was 0.27 eV (74%) in HSE06-D3(BJ), 0.33 eV (92%) in rev-vdW-DF2, 0.15 eV (40%) in RPBE. An apparent activation energy of sticking is only a rough measure of the saddle's energy from the gas. No precursor was checked. These checks, and any counts of repeated searches, are from calculations in our DFT code, another code. On our DFT code's structures for 81 cases, VASP's barriers and energies differed from that code's by a mean 0.016 eV in r²SCAN+rVV10 (1.4% of their mean size), by 0.009 eV or less in HSE06-D3(BJ) and RPBE (under 1%), and by 0.031 eV in rev-vdW-DF2 (3%). In the 38 quickest of 64 cases that were repeated whole, r²SCAN+rVV10's values differed by a median 0.013 eV (1%). But three of those searches ended with another path or site, and had values up to fourfold, or 1.5 eV, apart.", "In 97 random steps of this kind, searched with one potential, a second search with twice the tries found a path more than 0.1 eV lower, or one with no barrier, in 16, where barriers averaged 0.9 eV. Three slower ones hadn't ended, and neither search can find a mechanism that wasn't among its routes.", "In our DFT code, a finer k-mesh moved barriers and reaction energies by under 0.01 eV on average (under 1%), and by 0.17 eV at most.", "Energies are electronic ones, extrapolated to no smearing, with no zero-point, thermal or entropy terms and no spin–orbit coupling. They hold for this slab and coverage, and the slab's size wasn't varied for this case."], "doubts": ["Some of these results are doubtful; see the notes after them."], "reacting_bonds": {"where_the_product's_search_began": "with the molecule's W brought to an N atom bonded to two Si, and its F to a Si atom bonded to three N", "bonds_to_form": ["W124–N101", "F126–Si86"], "bonds_to_break": ["W124–F126"]}, "outcome": "No path for this step was found, so the barrier is unknown. One search ended thus: “The search hadn't ended after 300 DFT calculations.” The product is the lowest that a separate search with the potential found, relaxed by DFT.", "values": [{"quantity": "barrier", "definition": "No path was found.", "eV": null}, {"quantity": "adsorption energy", "definition": "The energy of the adsorbed complex less that of the reactants apart. It's negative where the gas binds. In that state Si86–F126 formed already, though none of the step's bonds has parted. Only places near the reacting sites were searched.", "eV": {"r²SCAN+rVV10": -1.11, "HSE06-D3(BJ)": -0.92, "rev-vdW-DF2": -0.9, "RPBE": -0.16}, "agreement": "The slab's 3 methods with dispersion agree on the sign, and span 0.21 eV, or 19% of r²SCAN+rVV10's value. RPBE, without dispersion, has the same sign as r²SCAN+rVV10.", "zero_point_term_to_add_eV": {"r²SCAN+rVV10": 0.09}}, {"quantity": "reaction energy, with further reactions", "definition": "The energy of the surface after the step less that of the reactants apart. It's negative where the step releases energy. It isn't that of the equation as written, since other bonds have changed too (in the surface after the step, Si89–F129 formed, and Si89–N101 and W124–F129 parted).", "eV": {"r²SCAN+rVV10": -6.54, "HSE06-D3(BJ)": -6.89, "rev-vdW-DF2": -5.89, "RPBE": -4.63}, "agreement": "The slab's 3 methods with dispersion agree on the sign, and span 1.00 eV, or 15% of r²SCAN+rVV10's value. RPBE, without dispersion, has the same sign as r²SCAN+rVV10.", "zero_point_term_to_add_eV": {"r²SCAN+rVV10": 0.09}}], "notes": ["HSE06-D3(BJ)'s values, and any that build on them, are less sure for the adsorbed complex, where r²SCAN+rVV10's gap is under 0.3 eV, since exact exchange on so few k-points can open a false gap.", "HSE06-D3(BJ)'s exact exchange is on VASP's coarser grid (PRECFOCK = Fast). "], "states": {"about": "All of these are r²SCAN+rVV10's, unless a key names another method. An atom's number is its place in the cell, and a bonded neighbour is any atom within about 1.3 times the sum of the covalent radii, which at a saddle can be a mere contact. Energies count from the surface before the step, with any arriving gas far away. An atom's moment is that within its Voronoi cell. A slab's gap and edges are those of the whole thin slab at its k-points, surface states and underside included, so they aren't the material's own. Where a molecule has no bound empty level, its LUMO is a state of its box. The dipole is the whole cell's, and is positive where its positive end is on top. Bader's charges are left out where their basins were doubtful, and on a slab with covalent bonds between like atoms, where their signs can mislead. Hirshfeld's are on another scale, and are usually several times smaller. ", "in_order": [{"state": "the surface before the step", "is": "a minimum", "bonded_neighbours_Å": {"Si86": "N97 1.60, N80 1.70, N95 1.74", "N101": "Si89 1.60, Si65 1.68"}, "hirshfeld_charges_e": {"Si86": 0.55, "N101": -0.42}, "gap_eV": {"r²SCAN+rVV10": 2.87, "HSE06-D3(BJ)": 3.77}, "band_edges_from_the_vacuum_eV": {"r²SCAN+rVV10": {"highest_filled": -6.21, "lowest_empty": -3.34}, "HSE06-D3(BJ)": {"highest_filled": -6.76, "lowest_empty": -2.99}}, "dipole_e_Å": -1.16}, {"state": "the arriving gas", "is": "a molecule of WF₆", "lengths_Å": {"W124–F126": 1.84}, "bonded_neighbours_Å": {"W124": "F125 1.84, F126 1.84, F129 1.84, F128 1.84, F127 1.84, F130 1.84", "F126": "W124 1.84"}, "homo_lumo_gap_eV": {"r²SCAN+rVV10": 5.91, "HSE06-D3(BJ)": 7.31}}, {"state": "the adsorbed complex", "is": "a minimum off the path, the lowest that was found with the gas whole, which may lie at another site", "energy_eV": -1.11, "lengths_Å": {"W124–F126": 2.06, "F126–Si86": 1.71, "W124–Si86": 3.73}, "bonded_neighbours_Å": {"Si86": "N97 1.62, N80 1.73, N95 1.78, F126 1.71", "W124": "F128 1.81, F125 1.82, F129 1.84, F127 1.85, F130 1.85, F126 2.06", "F126": "Si86 1.71, W124 2.06"}, "hirshfeld_charges_e": {"Si86": 0.46, "F126": -0.11}, "moments_muB": {"cell": 0.0, "W124": -0.27}, "gap_eV": {"r²SCAN+rVV10": 0.05, "HSE06-D3(BJ)": 0.14}, "dipole_e_Å": -0.92}, {"state": "the surface after the step", "is": "a minimum", "energy_eV": -6.54, "lengths_Å": {"W124–N101": 1.72, "F126–Si86": 1.58, "W124–F126": 3.53}, "bonded_neighbours_Å": {"Si86": "F126 1.58, N95 1.70, N97 1.71, N80 1.72, Si92 2.51", "N101": "W124 1.72, Si65 1.80", "W124": "N101 1.72, F127 1.82, F128 1.82, F125 1.83, F130 2.10", "F126": "Si86 1.58"}, "hirshfeld_charges_e": {"Si86": 0.47, "N101": -0.29, "F126": -0.17}, "gap_eV": {"r²SCAN+rVV10": 1.04, "HSE06-D3(BJ)": 2.03}, "band_edges_from_the_vacuum_eV": {"r²SCAN+rVV10": {"highest_filled": -5.9, "lowest_empty": -4.85}, "HSE06-D3(BJ)": {"highest_filled": -6.48, "lowest_empty": -4.45}}, "dipole_e_Å": -0.86, "other_bonds_since_the_reactants": "Si89–N105, Si89–F129, Si92–N97 and Si93–F130 formed, and Si89–N101 and W124–F129 parted"}]}, "structures": {"about": "Positions in Å of the reacting groups and the atoms that hold them, with the vacuum along +z. The slab is periodic in its plane, so two bonded atoms may be printed a cell apart. The minima and saddles are r²SCAN+rVV10's.", "the surface before the step": "Si65 5.09 9.17 11.64; N80 2.02 9.04 11.55; Si86 1.33 9.96 12.79; Si89 3.87 11.36 12.79; Si92 1.38 12.86 12.79; Si93 7.96 9.07 12.79; N95 2.19 11.40 13.26; N97 -0.25 9.97 13.04; N101 4.65 9.99 13.04", "the surface after the step": "Si65 5.11 9.10 11.53; N80 1.97 8.94 11.58; Si86 1.52 9.75 13.03; Si89 3.44 12.48 13.02; Si92 1.00 12.19 12.69; Si93 7.88 9.06 12.96; N95 2.32 11.24 13.26; N97 0.02 10.55 12.82; N101 4.78 9.85 13.14; W124 5.06 9.76 14.83; F125 6.26 11.03 15.41; F126 1.70 8.83 14.30; F127 3.58 10.37 15.68; F128 4.85 8.04 15.38; F129 4.35 12.58 14.31; F130 6.92 8.89 14.35"}, "notes_on_the_results": {"doubts": ["DFT also relaxed the equation's own product, in which one F of the WF₅ bridges to a Si, at −4.64 eV in r²SCAN+rVV10.", "By the surface after the step, Si89–F129 formed, and Si89–N101 and W124–F129 parted too. The equation doesn't show that, and the energies include it.", "In the adsorbed complex the slab has no gap over its k-points, as where a carrier spreads through it, so its total moment is only the one that was imposed. "]}, "run_times": ["search for the step's paths with the learned potential PET-MAD and D3(BJ) (130 atoms): 6,988 s on 16 vCPUs (AMD EPYC).", "first guesses at the step's saddles with the learned potential PET-MAD and D3(BJ) (130 atoms): 634 s on 16 vCPUs (AMD EPYC).", "searches for saddles and their ends with a learned potential, and not DFT, 3 runs (130 atoms): 27 to 486 s each on one shared H100.", "turning groups about their bonds, with no energies: 3 s on 4 vCPUs (AMD EPYC).", "relaxations with a learned potential, and not DFT, 2 runs (130 atoms): 49 to 68 s each on one shared H100.", "checks of the proposed structures with the learned potential PET-MAD and D3(BJ), 2 runs (130 atoms): 20 to 140 s each on 8 vCPUs (AMD EPYC, Intel Xeon).", "r²SCAN+rVV10 relaxation in VASP, with the learned potential PET-MAD choosing the steps, 10 runs (123 to 130 atoms): 368 to 29,316 s each on 32 vCPUs (AMD EPYC, Intel Xeon).", "r²SCAN+rVV10 single point in VASP, after a rough start in RPBE, 10 runs (123 to 130 atoms): 283 to 12,368 s each on 32 vCPUs (AMD EPYC, Intel Xeon).", "r²SCAN+rVV10 relaxation of a molecule in VASP, with the learned potential PET-MAD choosing the steps (7 atoms): 1,359 s on 8 vCPUs (AMD EPYC).", "r²SCAN+rVV10 single point of a molecule in VASP, after a rough start in RPBE (7 atoms): 162 s on 8 vCPUs (AMD EPYC).", "r²SCAN+rVV10 search for saddles and their ends in VASP, with the learned potential PET-MAD choosing the steps (130 atoms): 87,219 s on 32 vCPUs (AMD EPYC).", "search for the lowest product with the learned potential PET-MAD and D3(BJ) (130 atoms): 342 s on 16 vCPUs (Intel Xeon).", "rev-vdW-DF2 single point of a molecule in VASP, after a rough start in RPBE (7 atoms): 128 s on 8 vCPUs (AMD EPYC).", "RPBE single point of a molecule in VASP, after a rough start in RPBE (7 atoms): 72 s on 8 vCPUs (AMD EPYC).", "HSE06-D3(BJ) single point of a molecule in VASP, after a rough start in RPBE (7 atoms): 55 s on 8 vCPUs (AMD EPYC).", "rev-vdW-DF2 single point in VASP, after a rough start in RPBE, 3 runs (123 to 130 atoms): 155 to 4,149 s each on 16 vCPUs (AMD EPYC, Intel Xeon).", "RPBE single point in VASP, after a rough start in RPBE, 3 runs (123 to 130 atoms): 122 to 1,859 s each on 16 vCPUs (AMD EPYC, Intel Xeon).", "HSE06-D3(BJ) single point in VASP, after a rough start in RPBE, 3 runs (123 to 130 atoms): 502 to 6,178 s each on 32 vCPUs (AMD EPYC, Intel Xeon).", "r²SCAN+rVV10 force constants by finite differences in VASP, 3 runs (123 to 130 atoms): 3,297 to 43,798 s each on 32 vCPUs (AMD EPYC, Intel Xeon).", "r²SCAN+rVV10 force constants by finite differences in VASP (7 atoms): 1,571 s on 8 vCPUs (AMD EPYC)."]}